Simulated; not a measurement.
{"formula": "Y8Bi3SbTe4", "space_group": "R-3m", "property": "relaxed structure and formation energy", "method": {"name": "r²SCAN+rVV10", "program": "our DFT code"}, "notes": ["A learned potential took the relaxation's first steps, and DFT finished it. No distortion of lower symmetry was looked for, except any that an order of spins or orbitals brings, so the crystal may be unstable against one.", "The values with spin–orbit coupling rest on a further run, with no atom moved. All the others leave it out. In our tests on six compounds, our DFT code and VASP differed by 0.01 eV per atom on average in the coupling's effect on the formation energy.", "The hull is built from a list of measured and predicted phases of these elements, in the same method. Most of those were relaxed by a learned potential and then loosely by DFT, which in a few left the potential's cell as it was.", "In our tests the cohesive energies of 22 transition metals missed by 0.4 eV per atom on average, and a compound carries its elements' errors in proportion.", "Without spin–orbit coupling, which lowers free atoms of Tl, Pb, Bi and Po, the cohesive energy is too high.", "The states at the Fermi level are averaged over about 0.1 eV.", "A label such as Y1 counts that element's sites, in the structure's order.", "The formation energy is relative to hcp Y (ferromagnetic in r²SCAN+rVV10, unlike the real metal; the moments lower that metal by about 40 meV per Y atom), rhombohedral Bi, rhombohedral Sb and trigonal Te.", "Our list of phases has no other structure of this formula, so none was compared."], "structure": {"cell": {"a": 8.786, "c": 21.431}, "sites": [["Y", "6c", 0, 0, 0.249], ["Y", "18h", 0.1647, 0.8353, 0.5813], ["Bi", "9d", 0.5, 0, 0.5], ["Sb", "3b", 0, 0, 0.5], ["Te", "3a", 0, 0, 0], ["Te", "9e", 0.5, 0, 0]], "relaxed_in": "r²SCAN+rVV10", "before_relaxation": {"source": "a calculated one from the Alexandria database", "space_group": "R-3m", "cell": {"a": 8.847, "c": 21.564}, "sites": [["Y", "6c", 0, 0, 0.2496], ["Y", "18h", 0.1639, 0.8361, 0.5816], ["Bi", "9d", 0.5, 0, 0.5], ["Sb", "3b", 0, 0, 0.5], ["Te", "3a", 0, 0, 0], ["Te", "9e", 0.5, 0, 0]]}}, "values": {"formation_energy_eV_per_atom": -1.406, "energy_above_hull_meV_per_atom": 6, "cohesive_energy_eV_per_atom": 4.86, "band_gap_eV": 0.0, "states_at_fermi_level_per_eV_per_atom": 0.39, "unenhanced_sommerfeld_coefficient_mJ_per_K2_per_mol_of_atoms": 0.92, "density_g_per_cm3": 6.85, "volume_Å3_per_atom": 29.85, "magnetic_order": "none", "formation_energy_with_spin_orbit_eV_per_atom": -1.392, "band_gap_with_spin_orbit_eV": 0.0, "states_at_fermi_level_with_spin_orbit_per_eV_per_atom": 0.39, "dimensions_of_bonding": 3, "is_polar": false, "nearest_neighbours_Å": {"Y–Sb": 3.05, "Y–Bi": 3.09, "Y–Te": 3.11}, "neighbours": {"Y1": "3 Bi at 3.09 Å and 3 Te at 3.11 Å", "Y2": "1 Sb at 3.05 Å, 2 Bi at 3.09 Å and 3 Te (2 at 3.12 and 1 at 3.15 Å)", "Bi": "6 Y at 3.09 Å [octahedron]", "Sb": "6 Y at 3.05 Å [octahedron]", "Te1": "6 Y at 3.15 Å [TeY₆ octahedron]", "Te2": "6 Y (2 at 3.11 and 4 at 3.12 Å) [TeY₆ octahedron]"}, "lowest_mixture_of_other_formulas": [{"formula": "Y4Bi3Te", "space_group": "I4/mmm", "share_of_atoms": 0.5, "formation_energy_eV_per_atom": -1.272, "structure_is_from": "Alexandria"}, {"formula": "YTe", "space_group": "P6_3/mmc", "share_of_atoms": 0.25, "formation_energy_eV_per_atom": -1.578, "structure_is_by_analogy": true}, {"formula": "Y2SbTe", "space_group": "R-3m", "share_of_atoms": 0.25, "formation_energy_eV_per_atom": -1.527, "structure_is_by_analogy": true}], "energy_above_that_mixture_meV_per_atom": 6}, "notes_on_the_results": {"notes": ["Through its 3 Te, each Y shares edges with 3 Y, and corners with 9 Y (Y–Te–Y 88 to 180°). That count leaves out Bi and Sb.", "The YTe in the mixture lies 35 meV per atom below a measured form, which is in space group Fm-3m (COD 9008769).", "No lower state came from starting with parallel spins."], "on_the_method": {"known_error": "On compounds with a large volume per atom in our tests, it missed measured formation enthalpies by 0.06 eV per atom and volumes by 1.7% on average. Its competing phases and elements may have used any of our builds. Put on one zero, their energies agreed within 0.13 meV per atom in nine of ten, but about one magnetic run in fifty ended in another state."}}, "run_times": {"relaxation_and_ground_state": ["The learned potential PET-MAD, first guess at the structure, which DFT may not use (16 atoms): 17 s on 4 vCPUs (Intel Xeon).", "Our DFT code, r²SCAN+rVV10 single point, 2 runs (16 atoms): 13 s (4×4×4 k-mesh, light settings) and 31 s (3×3×3 k-mesh, spin-polarised) on 4 vCPUs (Intel Xeon).", "Our DFT code, r²SCAN+rVV10 single point, 3 runs (16 atoms): from 7 s (4×4×4 k-mesh, spin-polarised, light settings) to 24 s (8×8×8 k-mesh) on 16 vCPUs, summing to 41 s.", "Our DFT code, r²SCAN+rVV10 relaxation (16 atoms, 108 k-points, 4 steps): 13 s on 16 vCPUs (AMD EPYC).", "Our DFT code, r²SCAN+rVV10 single point with band energies (16 atoms, 98 k-points, bands at 60 k-points): 18 s on 16 vCPUs (AMD EPYC).", "Our DFT code, r²SCAN+rVV10 single point with density of states (16 atoms, 50 k-points, 400-point k-mesh for the density of states): 15 s on 16 vCPUs (Intel Xeon).", "Our DFT code, r²SCAN+rVV10+SOC single point with density of states (16 atoms, 50 k-points, 400-point k-mesh for the density of states): 42 s on 16 vCPUs (AMD EPYC).", "Together these used 38 vCPU-minutes."]}}